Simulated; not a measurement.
{"formula": "Sr2Pd3As3", "space_group": "Immm", "property": "optical response and colour of a metal", "method": {"name": "r²SCAN", "program": "dft", "known_error": "In our tests on 21 metals, its reflectance near 633 nm missed the measured one by 4 percentage points in the median, but by 19 to 28 in copper, TiN and AuAl₂, and in an earlier test by 38 in VN."}, "notes": ["The spectrum is that of independent particles, without local fields or spin–orbit coupling. The free electrons' damping isn't calculated, but taken as 0.1 eV. The transitions between bands are smeared by 0.1 eV, and their lifetimes, which would smooth peaks and dips, are left out.", "A reflectance is a flat surface's at normal incidence, and the colour is that of its mirror reflection in daylight. They and ε are means over polarisations. The film is free-standing and has that mean ε, and the sunlight is AM1.5G. The sphere is far smaller than the wavelength, and a value for a range is a mean over photon energy.", "The lowest plasmon is taken as the first energy at which ε₁ rises through zero with an ε₂ under 2, or under 5 if that zero is sharp. The strongest peak of energy loss can lie far higher. Over 8 eV ε₁ often grazes zero, so the plasmon can be many eV wide, and another zero could have counted. Its energy hasn't been tested against measurement."], "structure": {"cell": {"a": 4.366, "b": 4.323, "c": 35.828}, "sites": [["Sr", "4i", 0, 0, 0.1768], ["Sr", "4j", 0.5, 0, 0.0711], ["Pd", "2a", 0, 0, 0], ["Pd", "2c", 0.5, 0.5, 0], ["Pd", "4j", 0.5, 0, 0.251], ["Pd", "4j", 0.5, 0, 0.3905], ["As", "4i", 0, 0, 0.2872], ["As", "4i", 0, 0, 0.3585], ["As", "4j", 0.5, 0, 0.4598]], "relaxed_in": "r²SCAN", "starting_structure": "a calculated one, made by putting other elements into a structure from the Materials Project or the Crystallography Open Database and relaxing it with the learned potential PET-OMat"}, "values": {"unscreened_plasma_energy_of_free_electrons_eV": 3.31, "least_unscreened_plasma_energy_over_polarisations_eV": 2.59, "polarisation_of_plasmon_and_onset": "along a", "lowest_plasmon_eV": 13.71, "interband_onset_eV": null, "reflectance_percent": {"450 nm": 39, "550 nm": 40, "633 nm": 44, "650 nm": 44}, "permittivity_at_633_nm": {"ε1": 0.77, "ε2": 12}, "interband_ε2": {"0.5 eV": 35, "0.75 eV": 28, "1 eV": 17, "1.25 eV": 15, "1.5 eV": 14, "2 eV": 12, "3 eV": 8.9, "5 eV": 6.2}, "colour_CIELAB": {"L*": 70, "a*": 4, "b*": 2, "C*": 4}, "sunlight_absorbed_by_an_opaque_piece_percent": 53, "daylight_through_a_10_nm_film_percent": 41, "width_of_hyperbolic_range_eV": 0.0, "absorption_of_a_small_sphere_in_water_um2_per_um3": {"400 to 700 nm": 19, "700 to 1350 nm": 9.2}, "mean_interband_ε2_from_800_to_2500_nm": 21}, "ground_state": {"method": "r²SCAN", "program": "dft", "energy_above_hull_meV_per_atom": 0, "magnetic_order": "none"}, "notes_on_the_results": {"notes": ["The free electrons' plasma energy is 3.31 eV (3.8 along a, 3.4 along b and 2.6 along c). The plasmon is given for light polarised along a, where the crystal conducts best. That polarisation's ε₁ first rises through zero at 1.24 eV, but with an ε₂ of 12 that is too damped to count as a plasmon. The lowest zero that is sharp, or has little loss, is the plasmon at 13.71 eV.", "For light polarised along a, the ε₂ of the transitions between bands is already over 1 at 0.3 eV, the lowest energy that is looked at, so no onset is given. A clear window, in which it stays under 1 just above the plasmon, is looked for only where the plasmon lies under 5 eV.", "At 633 nm, by axis, ε is 3.0 + 14i along a, 5.5 + 7.2i along b and −6.2 + 15i along c. Depending on the polarisation, it reflects 44% along a, 30% along b and 59% along c, a contrast of 29 points.", "The absorption of a small sphere of it in water has no strong, clear peak between 0.5 and 5 eV, but rises to 48 μm² per μm³ by 5 eV. The sphere's plasmon needs ε₁ near −3.5 and a small ε₂.", "From 1.18 eV to 3.58 eV, ε₁ is negative for one polarisation and positive for another, and that is the widest of several such stretches. But to count as hyperbolic it has to be larger in size than ε₂ in both, and no such range is 0.05 eV wide. Within that stretch it comes nearest at 2.96 eV, where ε is 3.2 + 8.9i along a, 7.6 + 11i along b and −3.9 + 7.0i along c."]}, "run_times": {"this_property": ["r²SCAN single point with independent-particle optics (16 atoms, 192 k-points, 96-point k-mesh for the optics, 267 bands, k·p interpolation between the k-points): 82 s on 16 vCPUs (AMD EPYC)."]}}